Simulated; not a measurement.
{"formula": "Rb4Hf5O12", "space_group": "P-3m1", "property": "relaxed structure and formation energy", "method": {"name": "r²SCAN", "program": "dft", "known_error": "On oxides and halides in our tests, it missed measured formation enthalpies by 0.07 eV per atom and volumes by 1% on average. Its competing phases and elements may have used any of our builds. Put on one zero, their energies agreed within 0.13 meV per atom in nine of ten, but about one magnetic run in fifty ended in another state."}, "notes": ["A learned potential took the relaxation's first steps, and DFT finished it. No distortion of lower symmetry was looked for, except any that an order of spins or orbitals brings, so the crystal may be unstable against one.", "The values with spin–orbit coupling rest on a further run, with no atom moved. All the others leave it out.", "The hull is built from a list of measured and predicted phases of these elements, in the same method. Most of those were relaxed by a learned potential and then loosely by DFT, which in a few left the potential's cell as it was.", "In our tests the cohesive energies of 22 transition metals missed by 0.4 eV per atom on average, and a compound carries its elements' errors in proportion.", "A label such as Rb1 counts that element's sites, in the structure's order.", "The formation energy is relative to bcc Rb, hcp Hf and O₂ molecules.", "Our list of phases has no other structure of this formula, so none was compared.", "The gap in r²SCAN is typically 20 to 30% too narrow, by our tests."], "structure": {"cell": {"a": 5.85, "c": 10.396}, "sites": [["Rb", "2c", 0, 0, 0.3324], ["Rb", "2d", "1/3", "2/3", 0.1207], ["Hf", "1a", 0, 0, 0], ["Hf", "2d", "1/3", "2/3", 0.4772], ["Hf", "2d", "1/3", "2/3", 0.7853], ["O", "6i", 0.1655, 0.8345, 0.8793], ["O", "6i", 0.49, 0.51, 0.6218]], "relaxed_in": "r²SCAN", "before_relaxation": {"source": "a calculated one from the Open Quantum Materials Database", "space_group": "P-3m1", "cell": {"a": 5.842, "c": 10.373}, "sites": [["Rb", "2c", 0, 0, 0.3332], ["Rb", "2d", "1/3", "2/3", 0.1194], ["Hf", "1a", 0, 0, 0], ["Hf", "2d", "1/3", "2/3", 0.4768], ["Hf", "2d", "1/3", "2/3", 0.7847], ["O", "6i", 0.1652, 0.8348, 0.8791], ["O", "6i", 0.4901, 0.5099, 0.6222]]}}, "values": {"formation_energy_eV_per_atom": -3.192, "energy_above_hull_meV_per_atom": 0, "cohesive_energy_eV_per_atom": 6.47, "band_gap_eV": 4.23, "gap_is_direct": true, "least_direct_gap_eV": 4.23, "density_g_per_cm3": 7.69, "volume_Å3_per_atom": 14.67, "magnetic_order": "none", "formation_energy_with_spin_orbit_eV_per_atom": -3.189, "band_gap_with_spin_orbit_eV": 4.22, "least_direct_gap_with_spin_orbit_eV": 4.22, "dimensions_of_bonding": 3, "is_polar": false, "nearest_neighbours_Å": {"Hf–O": 1.96, "Rb–O": 2.77}, "neighbours": {"Rb1": "9 O (3 at 2.77 and 6 at 2.97 Å)", "Rb2": "12 O (6 at 2.92, 3 at 3.03 and 3 at 3.22 Å) [RbO₁₂ cuboctahedron]", "Hf1": "6 O at 2.09 Å [HfO₆ octahedron]", "Hf2": "6 O (3 at 2.06 and 3 at 2.19 Å) [HfO₆ trigonal prism]", "Hf3": "6 O (3 at 1.96 and 3 at 2.33 Å) [HfO₆ octahedron, uneven bonds, angles 72 to 97°]", "O1": "2 Hf at 1.96 and 2.09 Å (173° apart) and 4 Rb (1 at 2.77, 2 at 2.92 and 1 at 3.03 Å)", "O2": "3 Hf (1 at 2.06, 1 at 2.19 and 1 at 2.33 Å) and 3 Rb (2 at 2.97 and 1 at 3.22 Å)"}, "shortest_distances_of_other_pairs_Å": {"Hf–Hf": 3.2, "Rb–Hf": 3.46, "Rb–Rb": 3.48}, "lowest_mixture_of_other_formulas": [{"formula": "Rb2Hf3O7", "space_group": "Pnma", "share_of_atoms": 0.857, "formation_energy_eV_per_atom": -3.273, "structure_is_by_analogy": true}, {"formula": "Rb2HfO3", "space_group": "Cmcm", "share_of_atoms": 0.143, "formation_energy_eV_per_atom": -2.698, "structure_is_by_analogy": true}], "energy_above_that_mixture_meV_per_atom": -1}, "notes_on_the_results": {"notes": ["Through its 6 O, Hf1 shares corners with 6 Hf (Hf–O–Hf 173°). Through its 6 O, Hf2 shares a face with 1 Hf, edges with 3 Hf, and corners with 3 Hf (Hf–O–Hf 163°). Through its 6 O, Hf3 shares a face with 1 Hf, and corners with 6 Hf (Hf–O–Hf 163 to 173°). That count leaves out Rb.", "The relaxed crystal is itself among the listed phases, one built by analogy with a form of K₄Hf₅O₁₂.", "No moments survive from a start with parallel spins.", "The band gap is direct, at Γ."]}, "run_times": {"relaxation_and_ground_state": ["The learned potential PET-MAD, first guess at the structure, which DFT may not use (21 atoms): 14 s on 4 vCPUs (Intel Xeon).", "r²SCAN single point, 3 runs (21 atoms): from 9 s (36 k-points) to 23 s (36 k-points, spin-polarised) on 4 vCPUs (Intel Xeon), summing to 53 s.", "r²SCAN relaxation (21 atoms, 36 k-points, 6 steps): 23 s on 4 vCPUs (Intel Xeon).", "r²SCAN single point with band energies (21 atoms, 36 k-points, bands at 46 k-points): 13 s on 16 vCPUs (Intel Xeon).", "r²SCAN single point with band energies (21 atoms, 36 k-points, bands at 4 k-points): 12 s on 4 vCPUs (Intel Xeon).", "r²SCAN+SOC single point with band energies (21 atoms, 36 k-points, bands at 7 k-points): 16 s on 16 vCPUs (Intel Xeon).", "Together these used 15 vCPU-minutes."]}}